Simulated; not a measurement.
{"formula": "Ni3Mo2O8(TeO3)", "space_group": "C2/m", "property": "refractive index and optical absorption", "method": {"name": "r²SCAN+U by independent particles, moved to HSE06's gap, without excitons, local fields, phonons or spin–orbit coupling", "program": "dft", "known_error": "We have no test on magnets, and in our tests on 54 other crystals with direct gaps over 1.2 eV, it missed the refractive index measured below the gap by 3% on average."}, "notes": ["In a magnet one shift for all transitions is crude, and those within an ion's own shell, which colour many such crystals, are missing. If p, d or f levels of Te form a band edge, spin–orbit coupling mixes them, which can brighten a weak or forbidden transition, though not one that parity forbids.", "The onsets share the error of HSE06's gap. In our tests on 44 magnetic insulators of 3d metals, HSE06 missed the measured gap, mostly an edge of absorption, by 0.7 eV on average, and was usually too wide.", "The remaining notes are on the crystal's structure and ground state.", "In our tests on oxides of divalent Mn or Ni, the gap in r²SCAN with a U was mostly too narrow, by up to 1.8 eV.", "r²SCAN+U can choose the wrong magnetic order, or give one to a crystal that really has none."], "structure": {"cell": {"a": 9.581, "b": 8.772, "c": 10.097, "beta": 103.41}, "sites": [["Ni", "4i", 0.2391, 0, 0.8901], ["Ni", "8j", 0.2379, 0.1755, 0.6322], ["Mo", "4g", 0, 0.2856, 0], ["Mo", "4i", 0.4667, 0, 0.2628], ["Te", "4i", 0.0841, 0, 0.3154], ["O", "4i", 0.1191, 0, 0.692], ["O", "4i", 0.3682, 0, 0.6052], ["O", "4i", 0.3943, 0, 0.0642], ["O", "8j", 0.1157, 0.1633, 0.9429], ["O", "8j", 0.1195, 0.3461, 0.1698], ["O", "8j", 0.1269, 0.3436, 0.6969], ["O", "8j", 0.1349, 0.1657, 0.4325]], "relaxed_in": "r²SCAN+U (U = 2.4 eV on Ni and 2.7 eV on Mo)", "starting_structure": "a measured one from the Crystallography Open Database"}, "values": {"refractive_index_at_long_wavelengths": 2.21, "electronic_permittivity": 4.86, "refractive_index_at_589_nm": 2.29, "refractive_index_at_589_nm_by_polarisation": {"at 12° from c": 2.22, "along b": 2.3, "at 26° from a": 2.33}, "birefringence_at_long_wavelengths": 0.099, "birefringence_at_589_nm": 0.113, "abbe_number": 20, "onset_of_direct_absorption_at_1_per_μm_eV": 4.07, "onset_above_band_gap_eV": 0.22, "onset_of_direct_absorption_at_10_per_μm_eV": 4.37, "direct_absorption_at_589_nm_per_μm": 0, "efficiency_of_an_ideal_solar_cell_0.5_μm_thick_by_direct_absorption_percent": 0.0}, "ground_state": {"method": "r²SCAN+U", "program": "dft", "energy_above_hull_meV_per_atom": 0, "magnetic_order": "antiferromagnetic"}, "notes_on_the_results": {"notes": ["Every transition is moved up by 0.89 eV, which makes the least direct gap 3.90 eV, as in HSE06. The band gap in HSE06 is 3.85 eV, and without phonons nothing is absorbed between the two.", "The transition across r²SCAN+U's least direct gap is forbidden or nearly so: its Kane energy 2|p|²/m is under 0.01 eV. The first transition at that point whose mean Kane energy is 1 eV or more lies 0.95 eV higher.", "The polarisations' onsets lie close together: their spread, from where one reaches 1 per μm to where all do, is 0.03 eV.", "Up to 11 eV, the mean ε₂, smoothed, has a peak of 6.8 at 5.4 eV."]}, "run_times": {"this_property": ["HSE06 single point with band energies (68 atoms, 6 k-points, bands at 3 k-points, spin-polarised): 2.1 min on 32 vCPUs (AMD EPYC).", "r²SCAN+U single point with independent-particle optics (68 atoms, 60 k-points, 285 empty bands, spin-polarised): 35 min on 32 vCPUs (AMD EPYC).", "r²SCAN+U single point with independent-particle optics (68 atoms, 60 k-points, 1 k-point for the optics, 201 empty bands, spin-polarised): 5.2 min on 16 vCPUs (AMD EPYC).", "Together these used 21 vCPU-hours."]}}